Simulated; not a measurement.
{"series": "XPS lines: S in place of the N on the dangling bonds in a stack of Si₄O₅N₂ on Si(001)", "what_changes": "the site. The atom with the hole differs too, as each member says", "about": "These values are gathered from the members' own records, and the series may have further members that aren't given here. A pair of members is compared in the methods that have both. The methods disagree on it if two put it in opposite orders, each by more than any stated margin, and it's otherwise too close to tell if one is within that margin. Signs are counted likewise. A percentage is null where the mean size is within the margin. Agreement between methods doesn't show that they're right.", "quantities": [{"quantity": "the added atom's S 2p₃/₂ binding energy from the valence edge of Si, in eV, with the defect in charge 0", "methods_and_checks": ["XPS binding energies by ΔSCF in VASP 6.6.1, with plane waves to 420 eV and PAW potentials, in the screened hybrid HSE06, the meta-GGA r²SCAN and the GGA PBEsol, each self-consistent. A binding energy is the total energy with one core electron taken from one atom, less the ground state's, with the atoms held. The valence electrons relax about the hole. The hole is spherical and has no spin, and the other core electrons are frozen, so there are no multiplets, spin–orbit splittings, satellites or widths. The structures were relaxed beforehand in our DFT code's HSE06. The runs have the one k-point (¼, ¼, ¼). The electron leaves the cell, and the hole's periodic images are removed by this study's own solution of Komsa and Pasquarello's model, with the layers' calculated optical permittivities. That leaves a lone hole at its nearest interface, with the thick layer on each side going on for ever, and with any layer of under 8.5 Å between them as it is. No layer has free carriers. The defect has the lowest form that a search found near its site, from starts that were built by rule or proposed by learned potentials. It's named as it was built, and its bonds show what it became. Only a few of the added and near atoms have a hole. Most near ones were picked for a bond to an added atom or for the largest change of their potential in our DFT code, so they aren't typical. Each charge has the spin that a search for lower electronic states found in our DFT code, and keeps it with the hole. Of the charges that stayed at the defect, those given are up to three that HSE06 has lowest as the Fermi level crosses the gap of Si, with the one at its top, and the neutral one of a bare O vacancy. None under −4 was tried, and those over +4 only for some impurities and added protons. The defect's own images are removed by that model too, with static permittivities, and its cell is lined up with the clean stack at the far atoms. Each binding energy is calculated as a difference from the same line in a gas, and put on an absolute scale by the measured S 2p₃/₂ at 170.2 eV in H₂S (as given in Jolly, Lawrence Berkeley Laboratory report LBL-2565, 1974). A shift uses no measured value. The valence edge of Si is its bulk's, at the layer's middle in the clean stack, in each functional's own bands, and a crystal's includes spin–orbit coupling. Its distance from this cell's last filled level is our DFT code's, with r²SCAN's for PBEsol. A measurement from the Fermi level is higher by that level's height over the edge. Against measurements, this study's HSE06 values (r²SCAN's at metals) were off on average by 0.32 eV (28.4%) in 55 shifts of atoms at interfaces or defects (with the right sign in 50 of the 51 of 0.3 eV or more), 0.33 eV (12.1%) in 16 shifts between layers (with the right sign in 16 of the 16 of 0.3 eV or more) and 0.42 eV (42% of a typical shift of 1 eV) in 38 lines counted from another element's or from a metal's Fermi level. Our marks are 25% with nine right signs in ten for each of the first two groups, and 0.5 eV for the third. By those, the first misses. Without GeO₂'s values, whose miss led us to change Ge's PAW file, the first group was 0.29 eV (26.6%) off, and the first misses. 49 more measured values have no calculated one. A measured peak's assignment to a bonding is itself often inferred, and some were measured on another shell, as Ga's and Ge's 3d. As a test of the frozen core, HSE06's shifts between gas molecules were set against all-electron ΔSCF in PySCF: S 2p was, on average over 2 shifts, 0.52 eV (7%) too large. Each value is one atom's, in one small model, and atoms of one bonding differ by a few tenths of an eV in a glass. The core is frozen but for the hole."], "members": [{"member": "a dangling bond on N, backed by two Si, with S in place of the N (built at H144 and N143), 4.8 Å into the amorphous Si₄O₅N₂ from interface 2: S237, added, with bonds to two Si", "HSE06": 162.26, "r²SCAN": 162.53, "PBEsol": 162.7}, {"member": "a dangling bond on N, backed by two Si, with S in place of the N (built at H146 and N145), 4.0 Å into the amorphous Si₄O₅N₂ from interface 2: S237, added, with bonds to two Si", "HSE06": 161.86, "r²SCAN": 162.13, "PBEsol": 162.32}], "agreement": {"margin": 0.1, "all methods": {"on_each_member's_sign": {"agree": 2, "disagree": 0}, "on_each_pair's_order": {"agree": 1, "disagree": 0}}, "r²SCAN against HSE06": {"on_each_member's_sign": {"agree": 2, "disagree": 0}, "on_each_pair's_order": {"agree": 1, "disagree": 0}, "mean_difference": 0.27, "mean_absolute_difference_as_percent_of_the_mean_size": 0.2, "mean_absolute_difference_in_changes_between_members_as_percent_of_their_mean_size": 0.0}, "PBEsol against HSE06": {"on_each_member's_sign": {"agree": 2, "disagree": 0}, "on_each_pair's_order": {"agree": 1, "disagree": 0}, "mean_difference": 0.45, "mean_absolute_difference_as_percent_of_the_mean_size": 0.3, "mean_absolute_difference_in_changes_between_members_as_percent_of_their_mean_size": 5.0}}}, {"quantity": "the change that the defect makes in an atom's Si 2p binding energy, in eV, with the defect in charge 0", "methods_and_checks": ["XPS binding energies by ΔSCF in VASP 6.6.1, with plane waves to 420 eV and PAW potentials, in the screened hybrid HSE06, the meta-GGA r²SCAN and the GGA PBEsol, each self-consistent. A binding energy is the total energy with one core electron taken from one atom, less the ground state's, with the atoms held. The valence electrons relax about the hole. The hole is spherical and has no spin, and the other core electrons are frozen, so there are no multiplets, spin–orbit splittings, satellites or widths. The structures were relaxed beforehand in our DFT code's HSE06. The runs have the one k-point (¼, ¼, ¼). The electron leaves the cell, and the hole's periodic images are removed by this study's own solution of Komsa and Pasquarello's model, with the layers' calculated optical permittivities. That leaves a lone hole at its nearest interface, with the thick layer on each side going on for ever, and with any layer of under 8.5 Å between them as it is. No layer has free carriers. The defect has the lowest form that a search found near its site, from starts that were built by rule or proposed by learned potentials. It's named as it was built, and its bonds show what it became. Only a few of the added and near atoms have a hole. Most near ones were picked for a bond to an added atom or for the largest change of their potential in our DFT code, so they aren't typical. Each charge has the spin that a search for lower electronic states found in our DFT code, and keeps it with the hole. Of the charges that stayed at the defect, those given are up to three that HSE06 has lowest as the Fermi level crosses the gap of Si, with the one at its top, and the neutral one of a bare O vacancy. None under −4 was tried, and those over +4 only for some impurities and added protons. The defect's own images are removed by that model too, with static permittivities, and its cell is lined up with the clean stack at the far atoms. Each binding energy is calculated as a difference from the same line in a gas, and put on an absolute scale by the measured Si 2p at 107.3 eV in SiH₄ (as given in Ozaki, arXiv:1607.05544, 2016). A shift uses no measured value. The valence edge of Si is its bulk's, at the layer's middle in the clean stack, in each functional's own bands, and a crystal's includes spin–orbit coupling. Its distance from this cell's last filled level is our DFT code's, with r²SCAN's for PBEsol. A measurement from the Fermi level is higher by that level's height over the edge. Against measurements, this study's HSE06 values (r²SCAN's at metals) were off on average by 0.32 eV (28.4%) in 55 shifts of atoms at interfaces or defects (with the right sign in 50 of the 51 of 0.3 eV or more), 0.33 eV (12.1%) in 16 shifts between layers (with the right sign in 16 of the 16 of 0.3 eV or more) and 0.42 eV (42% of a typical shift of 1 eV) in 38 lines counted from another element's or from a metal's Fermi level. Our marks are 25% with nine right signs in ten for each of the first two groups, and 0.5 eV for the third. By those, the first misses. Without GeO₂'s values, whose miss led us to change Ge's PAW file, the first group was 0.29 eV (26.6%) off, and the first misses. 49 more measured values have no calculated one. A measured peak's assignment to a bonding is itself often inferred, and some were measured on another shell, as Ga's and Ge's 3d. Of the shifts in the first two groups, Si's 36 were 0.20 eV (10.8%) off. As a test of the frozen core, HSE06's shifts between gas molecules were set against all-electron ΔSCF in PySCF: Si 2p was, on average over 5 shifts, 0.26 eV (12%) too large. Each value is one atom's, in one small model, and atoms of one bonding differ by a few tenths of an eV in a glass. The core is frozen but for the hole."], "members": [{"member": "a dangling bond on N, backed by two Si, with S in place of the N (built at H144 and N143), 4.8 Å into the amorphous Si₄O₅N₂ from interface 2: Si159, bonded to the added S, with bonds to two O, one N and one S", "HSE06": -0.03, "r²SCAN": -0.05, "PBEsol": -0.05}, {"member": "a dangling bond on N, backed by two Si, with S in place of the N (built at H144 and N143), 4.8 Å into the amorphous Si₄O₅N₂ from interface 2: Si173, bonded to the added S, with bonds to two O, one N and one S", "HSE06": 0.05, "r²SCAN": 0.04, "PBEsol": 0.03}, {"member": "a dangling bond on N, backed by two Si, with S in place of the N (built at H146 and N145), 4.0 Å into the amorphous Si₄O₅N₂ from interface 2: Si151, bonded to the added S, with bonds to two N, one O and one S", "HSE06": 0.05, "r²SCAN": 0.03, "PBEsol": 0.02}, {"member": "a dangling bond on N, backed by two Si, with S in place of the N (built at H146 and N145), 4.0 Å into the amorphous Si₄O₅N₂ from interface 2: Si153, bonded to the added S, with bonds to two O, one N and one S", "HSE06": 0.03, "r²SCAN": 0.02, "PBEsol": 0.02}], "agreement": {"margin": 0.1, "all methods": {"on_each_member's_sign": {"agree": 0, "disagree": 0, "too_close_to_tell": 4}, "on_each_pair's_order": {"agree": 0, "disagree": 0, "too_close_to_tell": 6}}, "r²SCAN against HSE06": {"on_each_member's_sign": {"agree": 0, "disagree": 0, "too_close_to_tell": 4}, "on_each_pair's_order": {"agree": 0, "disagree": 0, "too_close_to_tell": 6}, "mean_difference": -0.015, "mean_absolute_difference_as_percent_of_the_mean_size": null, "mean_absolute_difference_in_changes_between_members_as_percent_of_their_mean_size": null}, "PBEsol against HSE06": {"on_each_member's_sign": {"agree": 0, "disagree": 0, "too_close_to_tell": 4}, "on_each_pair's_order": {"agree": 0, "disagree": 0, "too_close_to_tell": 6}, "mean_difference": -0.02, "mean_absolute_difference_as_percent_of_the_mean_size": null, "mean_absolute_difference_in_changes_between_members_as_percent_of_their_mean_size": null}}}]}